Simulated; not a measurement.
{"formula": "Rb2Ni3S4", "space_group": "P6_3/mmc", "property": "relaxed structure and formation energy", "method": {"name": "r²SCAN", "program": "dft", "known_error": "On compounds other than oxides and halides in our tests, it missed measured formation enthalpies by 0.06 eV per atom and volumes by 1.6% on average. Its competing phases and elements may have used any of our builds. Put on one zero, their energies agreed within 0.13 meV per atom in nine of ten, but about one magnetic run in fifty ended in another state."}, "notes": ["A learned potential took the relaxation's first steps, and DFT finished it. No distortion of lower symmetry was looked for, except any that an order of spins or orbitals brings, so the crystal may be unstable against one.", "The hull is built from a list of measured and predicted phases of these elements, in the same method. Most of those were relaxed by a learned potential and then loosely by DFT, which in a few left the potential's cell as it was.", "In our tests the cohesive energies of 22 transition metals missed by 0.4 eV per atom on average, and a compound carries its elements' errors in proportion.", "A label such as S1 counts that element's sites, in the structure's order.", "The formation energy is relative to bcc Rb, ferromagnetic fcc Ni and orthorhombic S₈."], "structure": {"cell": {"a": 5.794, "c": 14.404}, "sites": [["Rb", "4f", "1/3", "2/3", 0.0943], ["Ni", "6h", 0.8336, 0.6672, 0.25], ["S", "4e", 0, 0, 0.151], ["S", "4f", "1/3", "2/3", 0.65]], "relaxed_in": "r²SCAN", "before_relaxation": {"source": "a guess, made by putting other elements into another crystal's structure, and relaxing or resizing it with learned potentials", "space_group": "P6_3/mmc", "cell": {"a": 5.821, "c": 14.834}, "sites": [["Rb", "4f", "1/3", "2/3", 0.0974], ["Ni", "6h", 0.8334, 0.6668, 0.25], ["S", "4e", 0, 0, 0.1542], ["S", "4f", "1/3", "2/3", 0.6532]]}}, "values": {"formation_energy_eV_per_atom": -0.877, "energy_above_hull_meV_per_atom": 0, "cohesive_energy_eV_per_atom": 3.91, "band_gap_eV": 1.04, "gap_is_direct": false, "least_direct_gap_eV": 1.18, "density_g_per_cm3": 3.77, "volume_Å3_per_atom": 23.26, "magnetic_order": "none", "dimensions_of_bonding": 3, "is_polar": false, "nearest_neighbours_Å": {"Ni–S": 2.2, "Rb–S": 3.44}, "neighbours": {"Rb": "7 S (6 at 3.44 and 1 at 3.52 Å)", "Ni": "4 S (2 at 2.20 and 2 at 2.21 Å) [NiS₄ square, angles 81 to 99°]", "S1": "3 Ni at 2.20 Å and 3 Rb at 3.44 Å", "S2": "3 Ni at 2.21 Å and 4 Rb (3 at 3.44 and 1 at 3.52 Å)"}, "shortest_distances_of_other_pairs_Å": {"Ni–Ni": 2.89, "Rb–Ni": 3.66}, "lowest_mixture_of_other_formulas": [{"formula": "RbNi2S3", "space_group": "R-3m", "share_of_atoms": 0.444, "formation_energy_eV_per_atom": -0.752, "structure_is_from": "Alexandria"}, {"formula": "RbNi2S2", "space_group": "I4/mmm", "share_of_atoms": 0.37, "formation_energy_eV_per_atom": -0.735, "structure_is_by_analogy": true}, {"formula": "Rb2NiS2", "space_group": "Immm", "share_of_atoms": 0.185, "formation_energy_eV_per_atom": -0.993, "structure_is_by_analogy": true}], "energy_above_that_mixture_meV_per_atom": -87}, "notes_on_the_results": {"notes": ["Through its 4 S, Ni shares edges with 4 Ni. That count leaves out Rb.", "Another structure of this formula, one from the Materials Project in space group Fmmm, lies 1 meV per atom below the crystal, which counts as a tie, and its volume is about 4% smaller.", "The relaxed crystal is itself among the listed phases, one built by analogy with a form of Cs₂Ni₃S₄.", "No moments survive from a start with parallel spins.", "The band gap is indirect, from K to a point near k = (0.22, 0.19, 0). At their nearest, the two edges' k-points lie 0.27 Å⁻¹ apart. The least direct gap lies at a point near k = (0.24, 0.22, 0). Here k is in the reciprocal axes of the conventional cell.", "At its size, the gap in r²SCAN is typically 20 to 40% too narrow, by our tests, and can be under half the real one."]}, "run_times": {"relaxation_and_ground_state": ["The learned potential PET-OMat, first guess at the structure, which DFT may not use (18 atoms): 9 s on 4 vCPUs (Intel Xeon).", "r²SCAN single point, 2 runs (18 atoms): 23 s (147 k-points) and 29 s (32 k-points, spin-polarised) on 4 vCPUs (Intel Xeon).", "r²SCAN relaxation (18 atoms, 32 k-points, 4 steps): 24 s on 4 vCPUs (Intel Xeon).", "r²SCAN single point with band energies (18 atoms, 32 k-points, bands at 42 k-points): 19 s on 16 vCPUs (Intel Xeon).", "r²SCAN single point with band energies, 2 runs (18 atoms, 32 k-points): 26 s (bands at 24 k-points) and 28 s (bands at 22 k-points) on 4 vCPUs (Intel Xeon).", "Together these used 14 vCPU-minutes."]}}